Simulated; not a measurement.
{"formula": "KAgS", "space_group": "Pnma", "property": "relaxed structure and formation energy", "method": {"name": "r²SCAN+rVV10", "program": "dft"}, "notes": ["A learned potential took the relaxation's first steps, and DFT finished it. No distortion of lower symmetry was looked for, except any that an order of spins or orbitals brings, so the crystal may be unstable against one.", "The hull is built from a list of measured and predicted phases of these elements, in the same method. Most of those were relaxed by a learned potential and then loosely by DFT, which in a few left the potential's cell as it was.", "In our tests the cohesive energies of 22 transition metals missed by 0.4 eV per atom on average, and a compound carries its elements' errors in proportion.", "The formation energy is relative to bcc K, fcc Ag and orthorhombic S₈.", "r²SCAN+rVV10 puts Cu's and Ag's filled d levels too high, so such a compound's gap is typically 0.6 to 1.1 eV too narrow, and can close."], "values": {"formation_energy_eV_per_atom": -0.769, "energy_above_hull_meV_per_atom": 18, "cohesive_energy_eV_per_atom": 3.16, "band_gap_eV": 2.5, "gap_is_direct": false, "least_direct_gap_eV": 2.55, "density_g_per_cm3": 3.25, "volume_Å3_per_atom": 30.47, "magnetic_order": "none", "dimensions_of_bonding": 3, "is_polar": false, "nearest_neighbours_Å": {"Ag–S": 2.37, "K–S": 3.11}, "neighbours": {"K": "4 S (1 at 3.11, 1 at 3.16 and 2 at 3.19 Å) [KS₄, with angles of 94, 112, 114 and 128°]", "Ag": "2 S at 2.37 Å (180° apart) and 2 Ag at 2.86 Å", "S": "2 Ag at 2.37 Å (74° apart) and 4 K (1 at 3.11, 1 at 3.16 and 2 at 3.19 Å)"}, "shortest_distances_of_other_pairs_Å": {"K–Ag": 3.58}, "lowest_mixture_of_other_formulas": [{"formula": "K2Ag4S3", "space_group": "C2/m", "share_of_atoms": 0.6, "formation_energy_eV_per_atom": -0.602, "structure_is_from": "the Materials Project"}, {"formula": "K3AgS2", "space_group": "R-3c", "share_of_atoms": 0.4, "formation_energy_eV_per_atom": -1.044, "structure_is_from": "OQMD"}], "energy_above_that_mixture_meV_per_atom": 10}, "structure": {"cell": {"a": 10.48, "b": 5.728, "c": 6.09}, "sites": [["K", "4c", 0.1541, 0.25, 0.468], ["Ag", "4a", 0, 0, 0], ["S", "4c", 0.3991, 0.25, 0.7567]], "relaxed_in": "r²SCAN+rVV10", "before_relaxation": {"source": "a calculated one, made by putting other elements into a structure from the Materials Project or the Crystallography Open Database and relaxing it with the learned potential PET-OMat", "space_group": "Pnma", "cell": {"a": 10.743, "b": 5.818, "c": 6.358}, "sites": [["K", "4c", 0.1501, 0.25, 0.4721], ["Ag", "4a", 0, 0, 0], ["S", "4c", 0.4013, 0.25, 0.7446]]}}, "notes_on_the_results": {"notes": ["The crystal lies 18 meV per atom above another structure of this formula, one from our own calculations in space group P6_3/mmc. That structure has a formation energy of −0.788 eV per atom and 24.1 Å³ per atom, and is listed with 6 atoms in its primitive cell. On its own mesh of k-points, that structure's gap is 0.8 eV in r²SCAN+rVV10 (a full calculation, which looks between those k-points, may find it up to 1 eV narrower, or closed).", "The relaxed crystal is itself among the listed phases, one built by analogy with a form of KCuS.", "No moments survive from a start with parallel spins.", "The band gap is indirect, from a point near k = (0, 0, 0.43) to Γ. The least direct gap lies at Γ. Here k is in the reciprocal axes of the conventional cell."], "on_the_method": {"known_error": "On compounds with a large volume per atom in our tests, it missed measured formation enthalpies by 0.06 eV per atom and volumes by 1.7% on average. Its competing phases and elements may have used any of our builds. Put on one zero, their energies agreed within 0.13 meV per atom in nine of ten, but about one magnetic run in fifty ended in another state."}}, "run_times": {"relaxation_and_ground_state": ["The learned potential PET-MAD, first guess at the structure, which DFT may not use (12 atoms): 13 s on 4 vCPUs (Intel Xeon).", "r²SCAN+rVV10 single point, 2 runs (12 atoms): 11 s (108 k-points) and 12 s (36 k-points, spin-polarised) on 4 vCPUs (AMD EPYC).", "r²SCAN+rVV10 relaxation (12 atoms, 36 k-points, 5 steps): 5 s on 16 vCPUs (AMD EPYC).", "r²SCAN+rVV10 single point with band energies (12 atoms, 36 k-points, bands at 67 k-points): 6 s on 16 vCPUs (AMD EPYC).", "r²SCAN+rVV10 single point with band energies, 2 runs (12 atoms, 36 k-points): 7 s (bands at 7 k-points) and 8 s (bands at 15 k-points) on 4 vCPUs (AMD EPYC).", "Together these used 6.3 vCPU-minutes."]}}